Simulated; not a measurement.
{"formula": "K4Y3BiO8", "space_group": "R-3m", "property": "effective masses", "method": {"name": "r²SCAN without spin–orbit coupling or phonons, as the bare bands' conductivity masses, averaged over each edge's carriers at 300 K", "program": "The DFT code and BoltzTraP2 26.3.1", "known_error": "Without spin–orbit coupling, masses in compounds of Tl, Pb, Bi, Po or At can be far off, and in our tests on two lead chalcogenides were about four times the measured ones or more."}, "notes": ["A carrier's mass is the harmonic mean over directions.", "The distance to the next band is the least at one k-point, among the states within 0.1 eV of the edge.", "Spin–orbit coupling on its heavy atoms can change the masses markedly.", "The calculated cell is nearly 4 copies of a smaller one. That folds the bands, so the next band can be the same one, brought from another wavevector.", "The remaining notes are on the crystal's structure and ground state.", "With spin–orbit coupling a gap in r²SCAN is usually too narrow, so it needn't be nearer the real one than the gap without."], "values": {"electron_mass_mₑ": 1.6, "electron_masses_by_direction_mₑ": {"in the ab plane": 1.6, "along c": 1.5}, "electron_density_of_states_mass_mₑ": 1.5, "effective_density_of_conduction_states_at_300_K_per_cm3": 4.5e+19, "distance_to_the_next_conduction_band_eV": 0.7, "hole_mass_mₑ": 1.8, "hole_masses_by_direction_mₑ": {"in the ab plane": 1.3, "along c": 11}, "hole_density_of_states_mass_mₑ": 7.6, "effective_density_of_valence_states_at_300_K_per_cm3": 5.3e+20, "distance_to_the_next_valence_band_eV": 1.23}, "structure": {"cell": {"a": 6.98, "c": 18.599}, "sites": [["K", "3a", 0, 0, 0], ["K", "9e", 0.5, 0, 0], ["Y", "9d", 0.5, 0, 0.5], ["Bi", "3b", 0, 0, 0.5], ["O", "6c", 0, 0, 0.2285], ["O", "18h", 0.1607, 0.8393, 0.1029]], "relaxed_in": "r²SCAN", "starting_structure": "a calculated one from the Alexandria database"}, "ground_state": {"method": "r²SCAN", "program": "dft", "energy_above_hull_meV_per_atom": 23, "magnetic_order": "none"}, "notes_on_the_results": {"notes": ["The remaining notes are on the crystal's structure and ground state.", "Without spin–orbit coupling, a wide gap in r²SCAN of an oxide of Bi is typically within about 10% of the measured edge of absorption."]}, "run_times": {"this_property": ["r²SCAN single point with band energies, 2 runs (16 atoms, 50 k-points): 11 s (bands at 1 k-point) and 20 s (bands at 32 k-points) on 4 vCPUs (Intel Xeon).", "r²SCAN single point with band energies, 4 runs (16 atoms, 50 k-points): from 13 s to 29 s (both of those: bands at 320 k-points) on 16 vCPUs (Intel Xeon), summing to 84 s.", "BoltzTraP2, band interpolation and Boltzmann transport (16 atoms, 4 bands, 449 irreducible k-points): 4 s on 4 vCPUs (Intel Xeon).", "Together these used 25 vCPU-minutes."]}}